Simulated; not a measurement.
{"formula": "MgPd2Ga2", "space_group": "P4/mbm", "property": "electric field gradients and quadrupole couplings", "method": {"name": "r²SCAN", "program": "our DFT code", "known_error": "In our tests on 74 crystals, 83 quadrupole couplings of various elements lay typically 10% from the measured ones, and within 25% four times in five, though small ones can be far off."}, "notes": ["The gradients are for atoms at rest. Vzz is the tensor's principal value of largest size. A coupling is the size of eQVzz/h, for the isotope's tabulated quadrupole moment Q (Stone, IAEA, INDC(NDS)-0833, 2021).", "The gradient at Pd is what is left of large parts that cancel. In our repeats of gradients over 0.3 × 10²¹ V/m² that passed our other checks, our DFT code's and VASP's sizes differed by over a quarter at 3 of 36 sites of Pd and 12 of 55 of Pt."], "caution": "Some of these results are doubtful; see the notes after them.", "values": {"sites": {"Mg": {"Vzz_1e21_V_per_m2": 2.68, "asymmetry": 0.0, "isotope": "25Mg", "quadrupole_coupling_size_MHz": 12.9, "highest_NQR_line_MHz": 3.87}, "Pd": {"Vzz_1e21_V_per_m2": 4.07, "asymmetry": 0.17, "isotope": "105Pd", "quadrupole_coupling_size_MHz": 65.0, "highest_NQR_line_MHz": 19.4}, "Ga": {"Vzz_1e21_V_per_m2": 3.28, "asymmetry": 0.94, "Vzz_axis": "at right angles to c", "isotope": "69Ga", "quadrupole_coupling_size_MHz": 13.6, "highest_NQR_line_MHz": 7.7}}}, "structure": {"cell": {"a": 7.128, "c": 3.115}, "sites": [["Mg", "2a", 0, 0, 0], ["Pd", "4g", 0.1477, 0.6477, 0], ["Ga", "4h", 0.3503, 0.8503, 0.5]], "relaxed_in": "r²SCAN", "starting_structure": "a calculated one from the Alexandria database"}, "ground_state": {"method": "r²SCAN", "program": "our DFT code", "energy_above_hull_meV_per_atom": 55, "magnetic_order": "none"}, "notes_on_the_results": {"notes": ["By Löwdin's projections, Ga's p orbital along the axis of Vzz holds 0.91 electrons, and the two across it 0.83 each on average. These counts move charge from anions to cations, so they compare only between sites with like neighbours, and to about 0.03 electron. In our tests an imbalance of under 0.2 electron followed the gradient poorly.", "At Mg and Pd, a coarser mesh of k-points may change the gradient by up to a quarter, or by 0.04 × 10²¹ V/m² where it is small.", "Where the asymmetry is near 1, Vzz's sign and axis say little.", "The remaining notes are on the crystal's structure and ground state.", "Another structure of this formula, one from Alexandria in space group C2/c, lies 26 meV per atom below the crystal."]}, "run_times": {"this_property": ["Our DFT code, r²SCAN single point with electric field gradients (10 atoms, 2,432 k-points): 12 s on 16 vCPUs (AMD EPYC).", "Our DFT code, r²SCAN single point with electric field gradients (10 atoms, 1,176 k-points): 27 s on 4 vCPUs (AMD EPYC).", "Our DFT code, r²SCAN single point (10 atoms, 550 k-points): 18 s on 4 vCPUs (AMD EPYC).", "Together these used 6.2 vCPU-minutes."]}}